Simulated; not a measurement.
{"formula": "C9H11N3O2S", "space_group": "P-1", "property": "orbital make-up of the electronic states", "method": {"name": "r²SCAN+rVV10, with Löwdin's projections of the states", "program": "our DFT code", "known_error": "In our tests on 61 crystals, our DFT code and VASP agreed within 0.05 eV on a centre and 1 point on a share nine times in ten, but another choice of orbitals often changes a share by 10 to 60% of itself, and typically moves a centre by 0.1 eV, or by 0.3 for an early metal's d and 0.7 for a metal's p."}, "notes": ["Our DFT code projects the states on free atoms' orbitals, made orthogonal by Löwdin's method, and our own script averages over energy, so counts and shares are approximate.", "A shell's centre is the mean energy of the middle 80% of its filled states, over all its element's atoms, and its marks are the means around their 10% and 90% points. Its count includes its share of the bonds, so a formally empty shell has one too.", "Energies are from the valence-band top, and states are counted down to −12 eV. A shell may have gaps between its marks, so its centre is a mean and needn't be a level. Weight in a distant band can pull a mark far out, and the centre too.", "The shares of the highest filled and the lowest empty state are means over any states that are degenerate with them. Those within 0.3 eV can differ, since a flatter band nearby can outweigh that state.", "The rest of the states lies in shells that aren't named, such as most elements' outer s, or in no orbital, as between the atoms.", "The remaining notes are on the crystal's structure and ground state.", "In a crystal of molecules, the gap in r²SCAN+rVV10 was typically 35 to 45% narrower than by G₀W₀ in our tests."], "caution": "Some of these results are doubtful; see the notes after them.", "values": {"filled_shells": {"C 2p": {"electrons_per_atom": 2.6, "centre_eV": -5.67, "lower_mark_eV": -9.8, "upper_mark_eV": -1.6}, "H 1s": {"electrons_per_atom": 0.6, "centre_eV": -6.8, "lower_mark_eV": -10.6, "upper_mark_eV": -3.5}, "O 2p": {"electrons_per_atom": 4.6, "centre_eV": -5.39, "lower_mark_eV": -9.8, "upper_mark_eV": -1.9}, "N 2p": {"electrons_per_atom": 3.3, "centre_eV": -6.08, "lower_mark_eV": -10.5, "upper_mark_eV": -1.3}, "S 3p": {"electrons_per_atom": 4.5, "centre_eV": -1.9, "lower_mark_eV": -5.3, "upper_mark_eV": -0.8}}, "shares_within_0.3_eV_of_the_valence_band_top_percent": {"C 2p": 56, "O 2p": 26, "N 2p": 11, "S 3p": 5, "the rest": 1}, "shares_within_0.3_eV_of_the_conduction_band_bottom_percent": {"C 2p": 65, "N 2p": 23, "S 3p": 5, "O 2p": 2, "H 1s": 1, "the rest": 4}, "shares_of_the_highest_filled_state_percent": {"C 2p": 60, "O 2p": 26, "N 2p": 8, "S 3p": 4, "the rest": 2}, "shares_of_the_lowest_empty_state_percent": {"C 2p": 65, "N 2p": 22, "S 3p": 5, "O 2p": 2, "H 1s": 1, "the rest": 4}}, "structure": {"cell": {"a": 5.933, "b": 8.365, "c": 10.289, "alpha": 79.1, "beta": 73.94, "gamma": 81.18}, "sites": [["C", "2i", 0.0409, 0.44, 0.2255], ["C", "2i", 0.0522, 0.3584, 0.3545], ["C", "2i", 0.2076, 0.0572, 0.1618], ["C", "2i", 0.202, 0.5501, 0.1529], ["C", "2i", 0.2283, 0.3834, 0.4127], ["C", "2i", 0.3451, 0.9607, 0.3691], ["C", "2i", 0.3816, 0.5756, 0.21], ["C", "2i", 0.3922, 0.4905, 0.34], ["C", "2i", 0.4416, 0.3162, 0.8599], ["H", "2i", 0.076, 0.7265, 0.5904], ["H", "2i", 0.0915, 0.5823, 0.8214], ["H", "2i", 0.1215, 0.1535, 0.9828], ["H", "2i", 0.1215, 0.2398, 0.5856], ["H", "2i", 0.1906, 0.0156, 0.4382], ["H", "2i", 0.3125, 0.6992, 0.992], ["H", "2i", 0.3289, 0.8307, 0.3766], ["H", "2i", 0.308, 0.3073, 0.8074], ["H", "2i", 0.5023, 0.9721, 0.3996], ["H", "2i", 0.4691, 0.4899, 0.6165], ["H", "2i", 0.5246, 0.0924, 0.182], ["O", "2i", 0.1815, 0.6307, 0.0287], ["O", "2i", 0.2506, 0.3057, 0.5379], ["N", "2i", 0.2499, 0.1421, 0.0336], ["N", "2i", 0.3713, 0.0437, 0.23], ["N", "2i", 0.4341, 0.2335, 0.9806], ["S", "2i", 0.0515, 0.0253, 0.7732]], "relaxed_in": "r²SCAN+rVV10", "starting_structure": "a measured one from the Crystallography Open Database"}, "ground_state": {"method": "r²SCAN+rVV10", "program": "our DFT code", "energy_above_hull_meV_per_atom": 226, "magnetic_order": "none"}, "notes_on_the_results": {"notes": ["What a shell has below the lowest energy that is counted, as in the 2s bands of N, O and F, is left out, so its count can be short. That limit may run through a band here, so the marks and centres of H 1s and N 2p may depend on it."]}, "run_times": {"this_property": ["Our DFT code, r²SCAN+rVV10 single point with density of states (52 atoms, 45 k-points, 420-point k-mesh for the density of states): 3.0 min on 16 vCPUs (Intel Xeon)."]}}